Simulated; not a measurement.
{"material": "amorphous Ti₀.₈Ga₀.₂O₁.₉ on GaN", "family": "amorphous insulators on GaN and silicon carbide", "design": {"channel": "GaN", "host": "Ti", "guest": "Ga", "share": 0.2, "nitrogen": 0}, "what": "one periodic stack of amorphous Ti₀.₈Ga₀.₂O₁.₉ and GaN(0001), with two interfaces", "formula": "Ga128Ti32H18N120O85", "method": "Quenched from the melt with the learned potential PET-MAD, and partly relaxed in r²SCAN with the channel's inner planes held. The barriers use this stack's line-up, HSE06 edges for the channel, and dielectric-dependent PBE0 edges for the vibrating glass. The channel is two mirrored halves, whose backs are capped with hydrogen and face each other across a gap.", "check_against_measurements": {"summary": "Barriers for holes were compared with 18 photoemission values from three groups, mostly of simple oxides on GaN. A change of insulator within one group's values was 0.63 eV off, against 1.03 eV for predicting no change, but among the metal oxides alone it was hardly better than predicting no change. Barriers for electrons failed the same check (1.6 eV off, no better than no change), and oxynitrides, the interface's own dipole and the other properties are unchecked.", "properties": {"barrier for holes": {"bar": "missed, with an error in a change of 0.63 eV, where 0.5 was allowed and predicting no change gives 1.03", "least_change_taken_as_resolved": "0.65 eV"}}, "failed": {"barrier for electrons": "an error in a change of 1.63 eV, against a bar of 0.50 and 1.60 for predicting no change"}}, "known_limit": "Against 12 measured cases on GaN and SiC, ten of this method's conduction edges were within about 0.8 eV, as often high as low. MgO's was about 3 eV too low, and that of an oxide of Al and Ti 1.5 eV too high. So a change in the barrier for electrons between insulators was no better than predicting none.", "caveats": ["By our own rule, a cell is partly crystallised if its cations' strongest Bragg peak is over half a perfect crystal's. Glassy ones have 0.15 to 0.4 of it, and some lie between.", "The hybrid's gaps of these glasses can miss those of real films by about 2 eV either way. Silica's is 9.9 eV against a measured 8.9 (Afanas'ev and Stesmans, 2000), and MgO's barriers on GaN are 2.3 eV for holes and 0.1 for electrons, against a measured 1.2 and 2.8 (Supardan and colleagues, 2019)."], "against_photoemission": "This very pair wasn't compared. In the check's TiO₂ on GaN, the insulator's conduction edge over the channel's valence edge is 0.53 eV above one group's measured value, and the barrier for holes is 0.34 eV above one group's measured value. This design may miss by another amount.", "quench_ps": 13.8, "partly_crystallised": false, "strongest_bragg_peak_of_the_cations": 0.257, "barriers_ev": {"electrons": 0.357, "holes": 1.323}, "r2scan_gap_at_one_k_point_ev": 2.089, "largest_force_left_ev_angstrom": 0.247, "structure_from_learned_potential": {"lattice_angstrom": [[9.567, 5.524, 0.0], [-9.567, 5.524, 0.0], [0.0, 0.0, 45.733]], "sites_fractional": [["Ga", 0.9988, 0.4916, 0.6131], ["Ga", 0.1661, 0.8366, 0.6126], ["Ga", 0.9967, 0.0013, 0.6139], ["Ga", 0.1733, 0.3334, 0.6123], ["Ga", 0.3352, 0.667, 0.6125], ["Ga", 0.3356, 0.1678, 0.6136], ["Ga", 0.5062, 0.5024, 0.6127], ["Ga", 0.6692, 0.8339, 0.6163], ["Ga", 0.5051, 0.0034, 0.6122], ["Ga", 0.6699, 0.3356, 0.613], ["Ga", 0.8381, 0.6693, 0.6145], ["Ga", 0.8389, 0.1776, 0.6147], ["N", 0.1648, 0.6658, 0.6008], ["N", 0.336, 0.0009, 0.5992], ["N", 0.1681, 0.1627, 0.5996], ["N", 0.3398, 0.5031, 0.599], ["N", 0.5034, 0.8348, 0.6003], ["N", 0.5011, 0.3338, 0.5991], ["N", 0.6724, 0.6704, 0.6001], ["N", 0.8301, 0.0018, 0.6], ["N", 0.6702, 0.1709, 0.5991], ["N", 0.8352, 0.5022, 0.5996], ["N", 0.0004, 0.8366, 0.5993], ["N", 0.0083, 0.3299, 0.5973], ["Ga", 0.1659, 0.6661, 0.5571], ["Ga", 0.3337, 0.0005, 0.5566], ["Ga", 0.1664, 0.1656, 0.5569], ["Ga", 0.3341, 0.5, 0.5565], ["Ga", 0.5016, 0.8337, 0.5571], ["Ga", 0.5, 0.3332, 0.5567], ["Ga", 0.668, 0.668, 0.5573], ["Ga", 0.8324, 0.0001, 0.5576], ["Ga", 0.6679, 0.1675, 0.5567], ["Ga", 0.8334, 0.5006, 0.557], ["Ga", 0.9995, 0.834, 0.5568], ["Ga", 0.0005, 0.3319, 0.5559], ["N", 0.0, 0.5, 0.5427], ["N", 0.1667, 0.8333, 0.5427], ["N", 0.0, 0.0, 0.5427], ["N", 0.1667, 0.3333, 0.5427], ["N", 0.3333, 0.6667, 0.5427], ["N", 0.3333, 0.1667, 0.5427], ["N", 0.5, 0.5, 0.5427], ["N", 0.6667, 0.8333, 0.5427], ["N", 0.5, 0.0, 0.5427], ["N", 0.6667, 0.3333, 0.5427], ["N", 0.8333, 0.6667, 0.5427], ["N", 0.8333, 0.1667, 0.5427], ["Ga", 0.0, 0.5, 0.4999], ["Ga", 0.1667, 0.8333, 0.4999], ["Ga", 0.0, 0.0, 0.4999], ["Ga", 0.1667, 0.3333, 0.4999], ["Ga", 0.3333, 0.6667, 0.4999], ["Ga", 0.3333, 0.1667, 0.4999], ["Ga", 0.5, 0.5, 0.4999], ["Ga", 0.6667, 0.8333, 0.4999], ["Ga", 0.5, 0.0, 0.4999], ["Ga", 0.6667, 0.3333, 0.4999], ["Ga", 0.8333, 0.6667, 0.4999], ["Ga", 0.8333, 0.1667, 0.4999], ["N", 0.1667, 0.6667, 0.4859], ["N", 0.3333, 1.0, 0.4859], ["N", 0.1667, 0.1667, 0.4859], ["N", 0.3333, 0.5, 0.4859], ["N", 0.5, 0.8333, 0.4859], ["N", 0.5, 0.3333, 0.4859], ["N", 0.6667, 0.6667, 0.4859], ["N", 0.8333, 1.0, 0.4859], ["N", 0.6667, 0.1667, 0.4859], ["N", 0.8333, 0.5, 0.4859], ["N", 0.0, 0.8333, 0.4859], ["N", 1.0, 0.3333, 0.4859], ["Ga", 0.1667, 0.6667, 0.4431], ["Ga", 0.3333, 1.0, 0.4431], ["Ga", 0.1667, 0.1667, 0.4431], ["Ga", 0.3333, 0.5, 0.4431], ["Ga", 0.5, 0.8333, 0.4431], ["Ga", 0.5, 0.3333, 0.4431], ["Ga", 0.6667, 0.6667, 0.4431], ["Ga", 0.8333, 1.0, 0.4431], ["Ga", 0.6667, 0.1667, 0.4431], ["Ga", 0.8333, 0.5, 0.4431], ["Ga", 0.0, 0.8333, 0.4431], ["Ga", 1.0, 0.3333, 0.4431], ["N", 0.0, 0.5, 0.4291], ["N", 0.1667, 0.8333, 0.4291], ["N", 0.0, 0.0, 0.4291], ["N", 0.1667, 0.3333, 0.4291], ["N", 0.3333, 0.6667, 0.4291], ["N", 0.3333, 0.1667, 0.4291], ["N", 0.5, 0.5, 0.4291], ["N", 0.6667, 0.8333, 0.4291], ["N", 0.5, 0.0, 0.4291], ["N", 0.6667, 0.3333, 0.4291], ["N", 0.8333, 0.6667, 0.4291], ["N", 0.8333, 0.1667, 0.4291], ["Ga", 0.0, 0.5, 0.3863], ["Ga", 0.1667, 0.8333, 0.3863], ["Ga", 0.0, 0.0, 0.3863], ["Ga", 0.1667, 0.3333, 0.3863], ["Ga", 0.3333, 0.6667, 0.3863], ["Ga", 0.3333, 0.1667, 0.3863], ["Ga", 0.5, 0.5, 0.3863], ["Ga", 0.6667, 0.8333, 0.3863], ["Ga", 0.5, 0.0, 0.3863], ["Ga", 0.6667, 0.3333, 0.3863], ["Ga", 0.8333, 0.6667, 0.3863], ["Ga", 0.8333, 0.1667, 0.3863], ["N", 0.1667, 0.6667, 0.3723], ["N", 0.3333, 1.0, 0.3723], ["N", 0.1667, 0.1667, 0.3723], ["N", 0.3333, 0.5, 0.3723], ["N", 0.5, 0.8333, 0.3723], ["N", 0.5, 0.3333, 0.3723], ["N", 0.6667, 0.6667, 0.3723], ["N", 0.8333, 1.0, 0.3723], ["N", 0.6667, 0.1667, 0.3723], ["N", 0.8333, 0.5, 0.3723], ["N", 0.0, 0.8333, 0.3723], ["N", 1.0, 0.3333, 0.3723], ["H", 0.3333, 1.0, 0.35], ["H", 0.1667, 0.1667, 0.35], ["H", 0.3333, 0.5, 0.35], ["H", 0.5, 0.8333, 0.35], ["H", 0.6667, 0.6667, 0.35], ["H", 0.6667, 0.1667, 0.35], ["H", 0.8333, 0.5, 0.35], ["H", 0.0, 0.8333, 0.35], ["H", 1.0, 0.3333, 0.35], ["Ga", 0.0005, 0.5005, 0.9997], ["Ga", 0.167, 0.8336, 0.9998], ["Ga", 0.9972, 0.9992, 0.9986], ["Ga", 0.1591, 0.3293, 0.0016], ["Ga", 0.3309, 0.6615, 0.998], ["Ga", 0.3285, 0.1671, 0.0013], ["Ga", 0.496, 0.4975, 0.9997], ["Ga", 0.6626, 0.8348, 0.0002], ["Ga", 0.4979, 0.0058, 0.9992], ["Ga", 0.6657, 0.3353, 0.0004], ["Ga", 0.8317, 0.6682, 0.0012], ["Ga", 0.8293, 0.168, 0.0011], ["N", 0.1683, 0.667, 0.0132], ["N", 0.332, 0.0009, 0.0148], ["N", 0.1603, 0.1625, 0.0146], ["N", 0.33, 0.4957, 0.0141], ["N", 0.4952, 0.8351, 0.0123], ["N", 0.4981, 0.3332, 0.0141], ["N", 0.6624, 0.6667, 0.014], ["N", 0.8306, 0.0011, 0.0136], ["N", 0.6631, 0.1682, 0.0144], ["N", 0.8335, 0.5022, 0.0138], ["N", 0.9994, 0.8331, 0.0137], ["N", 0.9939, 0.3331, 0.0157], ["Ga", 0.1673, 0.6667, 0.0561], ["Ga", 0.3335, 1.0, 0.0568], ["Ga", 0.1655, 0.1657, 0.0569], ["Ga", 0.3331, 0.4996, 0.0566], ["Ga", 0.4989, 0.8336, 0.0559], ["Ga", 0.4998, 0.3334, 0.0567], ["Ga", 0.6659, 0.6665, 0.0567], ["Ga", 0.8336, 0.0005, 0.0564], ["Ga", 0.6661, 0.1667, 0.0569], ["Ga", 0.8339, 0.5002, 0.0566], ["Ga", 0.0006, 0.8338, 0.0565], ["Ga", 0.9991, 0.3335, 0.0573], ["N", 0.0, 0.5, 0.0708], ["N", 0.1667, 0.8333, 0.0708], ["N", 0.0, 0.0, 0.0708], ["N", 0.1667, 0.3333, 0.0708], ["N", 0.3333, 0.6667, 0.0708], ["N", 0.3333, 0.1667, 0.0708], ["N", 0.5, 0.5, 0.0708], ["N", 0.6667, 0.8333, 0.0708], ["N", 0.5, 0.0, 0.0708], ["N", 0.6667, 0.3333, 0.0708], ["N", 0.8333, 0.6667, 0.0708], ["N", 0.8333, 0.1667, 0.0708], ["Ga", 0.0, 0.5, 0.1136], ["Ga", 0.1667, 0.8333, 0.1136], ["Ga", 0.0, 0.0, 0.1136], ["Ga", 0.1667, 0.3333, 0.1136], ["Ga", 0.3333, 0.6667, 0.1136], ["Ga", 0.3333, 0.1667, 0.1136], ["Ga", 0.5, 0.5, 0.1136], ["Ga", 0.6667, 0.8333, 0.1136], ["Ga", 0.5, 0.0, 0.1136], ["Ga", 0.6667, 0.3333, 0.1136], ["Ga", 0.8333, 0.6667, 0.1136], ["Ga", 0.8333, 0.1667, 0.1136], ["N", 0.1667, 0.6667, 0.1276], ["N", 0.3333, 1.0, 0.1276], ["N", 0.1667, 0.1667, 0.1276], ["N", 0.3333, 0.5, 0.1276], ["N", 0.5, 0.8333, 0.1276], ["N", 0.5, 0.3333, 0.1276], ["N", 0.6667, 0.6667, 0.1276], ["N", 0.8333, 1.0, 0.1276], ["N", 0.6667, 0.1667, 0.1276], ["N", 0.8333, 0.5, 0.1276], ["N", 0.0, 0.8333, 0.1276], ["N", 1.0, 0.3333, 0.1276], ["Ga", 0.1667, 0.6667, 0.1704], ["Ga", 0.3333, 1.0, 0.1704], ["Ga", 0.1667, 0.1667, 0.1704], ["Ga", 0.3333, 0.5, 0.1704], ["Ga", 0.5, 0.8333, 0.1704], ["Ga", 0.5, 0.3333, 0.1704], ["Ga", 0.6667, 0.6667, 0.1704], ["Ga", 0.8333, 1.0, 0.1704], ["Ga", 0.6667, 0.1667, 0.1704], ["Ga", 0.8333, 0.5, 0.1704], ["Ga", 0.0, 0.8333, 0.1704], ["Ga", 1.0, 0.3333, 0.1704], ["N", 0.0, 0.5, 0.1844], ["N", 0.1667, 0.8333, 0.1844], ["N", 0.0, 0.0, 0.1844], ["N", 0.1667, 0.3333, 0.1844], ["N", 0.3333, 0.6667, 0.1844], ["N", 0.3333, 0.1667, 0.1844], ["N", 0.5, 0.5, 0.1844], ["N", 0.6667, 0.8333, 0.1844], ["N", 0.5, 0.0, 0.1844], ["N", 0.6667, 0.3333, 0.1844], ["N", 0.8333, 0.6667, 0.1844], ["N", 0.8333, 0.1667, 0.1844], ["Ga", 0.0, 0.5, 0.2272], ["Ga", 0.1667, 0.8333, 0.2272], ["Ga", 0.0, 0.0, 0.2272], ["Ga", 0.1667, 0.3333, 0.2272], ["Ga", 0.3333, 0.6667, 0.2272], ["Ga", 0.3333, 0.1667, 0.2272], ["Ga", 0.5, 0.5, 0.2272], ["Ga", 0.6667, 0.8333, 0.2272], ["Ga", 0.5, 0.0, 0.2272], ["Ga", 0.6667, 0.3333, 0.2272], ["Ga", 0.8333, 0.6667, 0.2272], ["Ga", 0.8333, 0.1667, 0.2272], ["N", 0.1667, 0.6667, 0.2412], ["N", 0.3333, 1.0, 0.2412], ["N", 0.1667, 0.1667, 0.2412], ["N", 0.3333, 0.5, 0.2412], ["N", 0.5, 0.8333, 0.2412], ["N", 0.5, 0.3333, 0.2412], ["N", 0.6667, 0.6667, 0.2412], ["N", 0.8333, 1.0, 0.2412], ["N", 0.6667, 0.1667, 0.2412], ["N", 0.8333, 0.5, 0.2412], ["N", 0.0, 0.8333, 0.2412], ["N", 1.0, 0.3333, 0.2412], ["H", 0.3333, 1.0, 0.2635], ["H", 0.1667, 0.1667, 0.2635], ["H", 0.3333, 0.5, 0.2635], ["H", 0.5, 0.8333, 0.2635], ["H", 0.6667, 0.6667, 0.2635], ["H", 0.6667, 0.1667, 0.2635], ["H", 0.8333, 0.5, 0.2635], ["H", 0.0, 0.8333, 0.2635], ["H", 1.0, 0.3333, 0.2635], ["O", 0.4884, 0.0065, 0.6534], ["O", 0.0767, 0.6148, 0.6771], ["O", 0.3515, 0.5311, 0.8348], ["O", 0.9515, 0.9527, 0.9597], ["O", 0.7591, 0.3644, 0.8039], ["Ti", 0.1524, 0.4188, 0.8193], ["O", 0.1224, 0.829, 0.8278], ["Ti", 0.5269, 0.9831, 0.7774], ["O", 0.993, 0.223, 0.6895], ["O", 0.3087, 0.1526, 0.9615], ["O", 0.6653, 0.0828, 0.8062], ["O", 0.5017, 0.4123, 0.8066], ["Ti", 0.4719, 0.4594, 0.844], ["Ti", 0.8018, 0.8314, 0.9402], ["O", 0.4391, 0.5473, 0.758], ["O", 0.2174, 0.3347, 0.6509], ["O", 0.3067, 0.0425, 0.9042], ["Ti", 0.815, 0.2625, 0.7803], ["O", 0.1243, 0.5578, 0.8112], ["O", 0.7687, 0.1109, 0.6527], ["O", 0.0141, 0.4877, 0.9602], ["O", 0.5692, 0.8561, 0.7583], ["Ti", 0.7942, 0.4533, 0.7289], ["O", 0.9036, 0.6174, 0.7142], ["O", 0.6301, 0.1722, 0.7581], ["O", 0.3962, 0.8858, 0.8028], ["O", 0.1977, 0.1673, 0.7034], ["O", 0.6323, 0.0587, 0.9072], ["O", 0.1078, 0.3567, 0.8558], ["O", 0.6696, 0.4928, 0.8492], ["Ti", 0.8071, 0.4071, 0.8813], ["Ti", 0.1649, 0.2948, 0.8866], ["Ti", 0.5322, 0.4857, 0.736], ["O", 0.4109, 0.4361, 0.6998], ["Ga", 0.4146, 0.6879, 0.7449], ["O", 0.0861, 0.0706, 0.7622], ["O", 0.1717, 0.8725, 0.6529], ["Ga", 0.4851, 0.1745, 0.7381], ["O", 0.8698, 0.7924, 0.8626], ["O", 0.1118, 0.884, 0.7107], ["Ti", 0.7068, 0.4879, 0.8027], ["O", 0.8329, 0.8376, 0.7704], ["Ti", 0.2101, 0.3241, 0.6891], ["O", 0.0332, 0.2719, 0.9095], ["Ti", 0.436, 0.5845, 0.9315], ["O", 0.6411, 0.6423, 0.9166], ["Ti", 0.9217, 0.9835, 0.8618], ["O", 0.1676, 0.4713, 0.6997], ["O", 0.6423, 0.3135, 0.6535], ["Ti", 0.7679, 0.9156, 0.7477], ["Ti", 0.9888, 0.8349, 0.7964], ["O", 0.3098, 0.8482, 0.6984], ["Ti", 0.3394, 0.9937, 0.6727], ["O", 0.5528, 0.8779, 0.8584], ["Ti", 0.657, 0.0769, 0.8464], ["O", 0.6737, 0.3577, 0.9595], ["O", 0.7756, 0.5369, 0.9036], ["Ti", 0.0063, 0.7302, 0.6812], ["O", 0.087, 0.1022, 0.876], ["O", 0.9602, 0.0062, 0.6533], ["O", 0.4631, 0.735, 0.9052], ["O", 0.5424, 0.4999, 0.6532], ["Ga", 0.3106, 0.9664, 0.8239], ["O", 0.4393, 0.6969, 0.7045], ["O", 0.4521, 0.0654, 0.8519], ["O", 0.8925, 0.3996, 0.7541], ["Ti", 0.7243, 0.6411, 0.8772], ["Ti", 0.2691, 0.6632, 0.687], ["O", 0.3186, 0.4515, 0.9063], ["Ga", 0.983, 0.3953, 0.6832], ["O", 0.8129, 0.0604, 0.8545], ["O", 0.1984, 0.2927, 0.7968], ["O", 0.6882, 0.493, 0.7603], ["O", 0.3022, 0.0954, 0.8024], ["O", 0.3372, 0.6574, 0.6527], ["Ti", 0.5155, 0.3347, 0.6738], ["O", 0.2618, 0.7076, 0.8612], ["O", 0.6475, 0.6602, 0.7143], ["Ti", 0.9848, 0.3268, 0.9442], ["O", 0.9332, 0.3831, 0.6453], ["Ti", 0.2171, 0.8331, 0.7397], ["O", 0.1043, 0.2927, 0.9639], ["O", 0.8072, 0.664, 0.9597], ["O", 0.9683, 0.2746, 0.8017], ["O", 0.8627, 0.6614, 0.8062], ["Ti", 0.0122, 0.1296, 0.7897], ["Ga", 0.6294, 0.8993, 0.8982], ["Ti", 0.6709, 0.1941, 0.933], ["O", 0.5102, 0.4911, 0.9584], ["O", 0.847, 0.0891, 0.7647], ["O", 0.6147, 0.3934, 0.7098], ["O", 0.8391, 0.3323, 0.9143], ["Ga", 0.3429, 0.2594, 0.7883], ["O", 0.1979, 0.8576, 0.9602], ["Ga", 0.0714, 0.0185, 0.7237], ["O", 0.6629, 0.8308, 0.9594], ["Ti", 0.3226, 0.0183, 0.9441], ["O", 0.5024, 0.055, 0.9587], ["O", 0.803, 0.3222, 0.7001], ["Ti", 0.8649, 0.0462, 0.6791], ["Ti", 0.4122, 0.6957, 0.8641], ["O", 0.2505, 0.6912, 0.7448], ["O", 0.3598, 0.1725, 0.6548], ["O", 0.6524, 0.7951, 0.657], ["Ti", 0.433, 0.1723, 0.8809], ["O", 0.8834, 0.9526, 0.7139], ["O", 0.7232, 0.2529, 0.8573], ["Ti", 0.6647, 0.1443, 0.6821], ["O", 0.3521, 0.6252, 0.9596], ["O", 0.5637, 0.6356, 0.8631], ["Ga", 0.0996, 0.6581, 0.8403], ["O", 0.0882, 0.8153, 0.7677], ["O", 0.8009, 0.9123, 0.9029], ["Ti", 0.553, 0.6471, 0.6815], ["O", 0.3781, 0.9874, 0.7512], ["O", 0.6935, 0.0326, 0.7036], ["O", 0.377, 0.2989, 0.8657], ["O", 0.8071, 0.1866, 0.9604], ["O", 0.4154, 0.2842, 0.7508], ["O", 0.4871, 0.1396, 0.6985], ["O", 0.8771, 0.6871, 0.6543], ["Ti", 0.677, 0.5087, 0.9399], ["O", 0.9777, 0.9942, 0.8181], ["O", 0.5772, 0.2688, 0.906], ["O", 0.9548, 0.5359, 0.8631]]}, "structure_after_r2scan": {"lattice_angstrom": [[9.567, 5.524, 0.0], [-9.567, 5.524, 0.0], [0.0, 0.0, 45.733]], "sites_fractional": [["Ga", 0.9961, 0.4878, 0.6133], ["Ga", 0.1642, 0.8345, 0.6125], ["Ga", 0.9946, 0.9995, 0.6142], ["Ga", 0.1722, 0.3314, 0.6123], ["Ga", 0.3336, 0.6643, 0.6129], ["Ga", 0.3337, 0.1653, 0.6134], ["Ga", 0.5053, 0.5004, 0.6127], ["Ga", 0.6673, 0.8316, 0.6165], ["Ga", 0.5034, 0.0008, 0.612], ["Ga", 0.6681, 0.3337, 0.6133], ["Ga", 0.8374, 0.6676, 0.6142], ["Ga", 0.8378, 0.1772, 0.6152], ["N", 0.1632, 0.6633, 0.6012], ["N", 0.3346, 0.9989, 0.5992], ["N", 0.1664, 0.1608, 0.5997], ["N", 0.3388, 0.5011, 0.5991], ["N", 0.5014, 0.8322, 0.6003], ["N", 0.4998, 0.3317, 0.5992], ["N", 0.6713, 0.6685, 0.6002], ["N", 0.8286, 0.0006, 0.6003], ["N", 0.6688, 0.1691, 0.5994], ["N", 0.8337, 0.4998, 0.5997], ["N", 0.9994, 0.8356, 0.5993], ["N", 0.0076, 0.3283, 0.5972], ["Ga", 0.1658, 0.6657, 0.5572], ["Ga", 0.3336, 0.0003, 0.5566], ["Ga", 0.1661, 0.1653, 0.557], ["Ga", 0.334, 0.4998, 0.5566], ["Ga", 0.5013, 0.8333, 0.5572], ["Ga", 0.5, 0.3331, 0.5567], ["Ga", 0.6679, 0.6678, 0.5573], ["Ga", 0.8322, 0.0002, 0.5578], ["Ga", 0.6679, 0.1675, 0.5568], ["Ga", 0.8331, 0.5003, 0.557], ["Ga", 0.9994, 0.834, 0.5568], ["Ga", 0.0005, 0.3317, 0.5559], ["N", 0.0, 0.5, 0.5427], ["N", 0.1667, 0.8333, 0.5427], ["N", 0.0, 0.0, 0.5427], ["N", 0.1667, 0.3333, 0.5427], ["N", 0.3333, 0.6667, 0.5427], ["N", 0.3333, 0.1667, 0.5427], ["N", 0.5, 0.5, 0.5427], ["N", 0.6667, 0.8333, 0.5427], ["N", 0.5, 0.0, 0.5427], ["N", 0.6667, 0.3333, 0.5427], ["N", 0.8333, 0.6667, 0.5427], ["N", 0.8333, 0.1667, 0.5427], ["Ga", 0.0, 0.5, 0.4999], ["Ga", 0.1667, 0.8333, 0.4999], ["Ga", 0.0, 0.0, 0.4999], ["Ga", 0.1667, 0.3333, 0.4999], ["Ga", 0.3333, 0.6667, 0.4999], ["Ga", 0.3333, 0.1667, 0.4999], ["Ga", 0.5, 0.5, 0.4999], ["Ga", 0.6667, 0.8333, 0.4999], ["Ga", 0.5, 0.0, 0.4999], ["Ga", 0.6667, 0.3333, 0.4999], ["Ga", 0.8333, 0.6667, 0.4999], ["Ga", 0.8333, 0.1667, 0.4999], ["N", 0.1667, 0.6667, 0.4859], ["N", 0.3333, 1.0, 0.4859], ["N", 0.1667, 0.1667, 0.4859], ["N", 0.3333, 0.5, 0.4859], ["N", 0.5, 0.8333, 0.4859], ["N", 0.5, 0.3333, 0.4859], ["N", 0.6667, 0.6667, 0.4859], ["N", 0.8333, 1.0, 0.4859], ["N", 0.6667, 0.1667, 0.4859], ["N", 0.8333, 0.5, 0.4859], ["N", 0.0, 0.8333, 0.4859], ["N", 1.0, 0.3333, 0.4859], ["Ga", 0.1667, 0.6667, 0.4431], ["Ga", 0.3333, 1.0, 0.4431], ["Ga", 0.1667, 0.1667, 0.4431], ["Ga", 0.3333, 0.5, 0.4431], ["Ga", 0.5, 0.8333, 0.4431], ["Ga", 0.5, 0.3333, 0.4431], ["Ga", 0.6667, 0.6667, 0.4431], ["Ga", 0.8333, 1.0, 0.4431], ["Ga", 0.6667, 0.1667, 0.4431], ["Ga", 0.8333, 0.5, 0.4431], ["Ga", 0.0, 0.8333, 0.4431], ["Ga", 1.0, 0.3333, 0.4431], ["N", 0.0, 0.5, 0.4291], ["N", 0.1667, 0.8333, 0.4291], ["N", 0.0, 0.0, 0.4291], ["N", 0.1667, 0.3333, 0.4291], ["N", 0.3333, 0.6667, 0.4291], ["N", 0.3333, 0.1667, 0.4291], ["N", 0.5, 0.5, 0.4291], ["N", 0.6667, 0.8333, 0.4291], ["N", 0.5, 0.0, 0.4291], ["N", 0.6667, 0.3333, 0.4291], ["N", 0.8333, 0.6667, 0.4291], ["N", 0.8333, 0.1667, 0.4291], ["Ga", 0.0, 0.5, 0.3863], ["Ga", 0.1667, 0.8333, 0.3863], ["Ga", 0.0, 0.0, 0.3863], ["Ga", 0.1667, 0.3333, 0.3863], ["Ga", 0.3333, 0.6667, 0.3863], ["Ga", 0.3333, 0.1667, 0.3863], ["Ga", 0.5, 0.5, 0.3863], ["Ga", 0.6667, 0.8333, 0.3863], ["Ga", 0.5, 0.0, 0.3863], ["Ga", 0.6667, 0.3333, 0.3863], ["Ga", 0.8333, 0.6667, 0.3863], ["Ga", 0.8333, 0.1667, 0.3863], ["N", 0.1667, 0.6667, 0.3723], ["N", 0.3333, 1.0, 0.3723], ["N", 0.1667, 0.1667, 0.3723], ["N", 0.3333, 0.5, 0.3723], ["N", 0.5, 0.8333, 0.3723], ["N", 0.5, 0.3333, 0.3723], ["N", 0.6667, 0.6667, 0.3723], ["N", 0.8333, 1.0, 0.3723], ["N", 0.6667, 0.1667, 0.3723], ["N", 0.8333, 0.5, 0.3723], ["N", 0.0, 0.8333, 0.3723], ["N", 1.0, 0.3333, 0.3723], ["H", 0.3333, 1.0, 0.35], ["H", 0.1667, 0.1667, 0.35], ["H", 0.3333, 0.5, 0.35], ["H", 0.5, 0.8333, 0.35], ["H", 0.6667, 0.6667, 0.35], ["H", 0.6667, 0.1667, 0.35], ["H", 0.8333, 0.5, 0.35], ["H", 0.0, 0.8333, 0.35], ["H", 1.0, 0.3333, 0.35], ["Ga", 0.0024, 0.5028, 0.0006], ["Ga", 0.17, 0.836, 0.9994], ["Ga", 0.9975, 0.9998, 0.9988], ["Ga", 0.1599, 0.3297, 0.0011], ["Ga", 0.3326, 0.6633, 0.9985], ["Ga", 0.3301, 0.1682, 0.0014], ["Ga", 0.4987, 0.4989, 0.9986], ["Ga", 0.6639, 0.8343, 0.0002], ["Ga", 0.5011, 0.0087, 1.0], ["Ga", 0.6686, 0.3383, 0.0015], ["Ga", 0.8331, 0.6689, 0.9998], ["Ga", 0.8323, 0.1713, 0.0004], ["N", 0.1706, 0.6694, 0.0134], ["N", 0.334, 0.0027, 0.0149], ["N", 0.1615, 0.1634, 0.0145], ["N", 0.332, 0.4961, 0.0135], ["N", 0.4975, 0.8367, 0.0124], ["N", 0.4996, 0.3354, 0.0139], ["N", 0.6644, 0.6669, 0.0137], ["N", 0.831, 0.0026, 0.0132], ["N", 0.667, 0.1711, 0.0147], ["N", 0.8364, 0.5055, 0.0141], ["N", 0.0009, 0.8337, 0.0132], ["N", 0.9962, 0.3349, 0.0157], ["Ga", 0.1676, 0.6673, 0.0563], ["Ga", 0.3334, 0.0001, 0.0569], ["Ga", 0.1655, 0.1658, 0.0568], ["Ga", 0.3334, 0.4993, 0.0563], ["Ga", 0.4993, 0.8339, 0.056], ["Ga", 0.4998, 0.334, 0.0567], ["Ga", 0.6662, 0.6662, 0.0565], ["Ga", 0.8334, 0.0007, 0.0563], ["Ga", 0.6668, 0.1671, 0.0571], ["Ga", 0.8344, 0.5012, 0.0568], ["Ga", 0.0004, 0.8334, 0.0562], ["Ga", 0.9993, 0.3335, 0.0574], ["N", 0.0, 0.5, 0.0708], ["N", 0.1667, 0.8333, 0.0708], ["N", 0.0, 0.0, 0.0708], ["N", 0.1667, 0.3333, 0.0708], ["N", 0.3333, 0.6667, 0.0708], ["N", 0.3333, 0.1667, 0.0708], ["N", 0.5, 0.5, 0.0708], ["N", 0.6667, 0.8333, 0.0708], ["N", 0.5, 0.0, 0.0708], ["N", 0.6667, 0.3333, 0.0708], ["N", 0.8333, 0.6667, 0.0708], ["N", 0.8333, 0.1667, 0.0708], ["Ga", 0.0, 0.5, 0.1136], ["Ga", 0.1667, 0.8333, 0.1136], ["Ga", 0.0, 0.0, 0.1136], ["Ga", 0.1667, 0.3333, 0.1136], ["Ga", 0.3333, 0.6667, 0.1136], ["Ga", 0.3333, 0.1667, 0.1136], ["Ga", 0.5, 0.5, 0.1136], ["Ga", 0.6667, 0.8333, 0.1136], ["Ga", 0.5, 0.0, 0.1136], ["Ga", 0.6667, 0.3333, 0.1136], ["Ga", 0.8333, 0.6667, 0.1136], ["Ga", 0.8333, 0.1667, 0.1136], ["N", 0.1667, 0.6667, 0.1276], ["N", 0.3333, 1.0, 0.1276], ["N", 0.1667, 0.1667, 0.1276], ["N", 0.3333, 0.5, 0.1276], ["N", 0.5, 0.8333, 0.1276], ["N", 0.5, 0.3333, 0.1276], ["N", 0.6667, 0.6667, 0.1276], ["N", 0.8333, 1.0, 0.1276], ["N", 0.6667, 0.1667, 0.1276], ["N", 0.8333, 0.5, 0.1276], ["N", 0.0, 0.8333, 0.1276], ["N", 1.0, 0.3333, 0.1276], ["Ga", 0.1667, 0.6667, 0.1704], ["Ga", 0.3333, 1.0, 0.1704], ["Ga", 0.1667, 0.1667, 0.1704], ["Ga", 0.3333, 0.5, 0.1704], ["Ga", 0.5, 0.8333, 0.1704], ["Ga", 0.5, 0.3333, 0.1704], ["Ga", 0.6667, 0.6667, 0.1704], ["Ga", 0.8333, 1.0, 0.1704], ["Ga", 0.6667, 0.1667, 0.1704], ["Ga", 0.8333, 0.5, 0.1704], ["Ga", 0.0, 0.8333, 0.1704], ["Ga", 1.0, 0.3333, 0.1704], ["N", 0.0, 0.5, 0.1844], ["N", 0.1667, 0.8333, 0.1844], ["N", 0.0, 0.0, 0.1844], ["N", 0.1667, 0.3333, 0.1844], ["N", 0.3333, 0.6667, 0.1844], ["N", 0.3333, 0.1667, 0.1844], ["N", 0.5, 0.5, 0.1844], ["N", 0.6667, 0.8333, 0.1844], ["N", 0.5, 0.0, 0.1844], ["N", 0.6667, 0.3333, 0.1844], ["N", 0.8333, 0.6667, 0.1844], ["N", 0.8333, 0.1667, 0.1844], ["Ga", 0.0, 0.5, 0.2272], ["Ga", 0.1667, 0.8333, 0.2272], ["Ga", 0.0, 0.0, 0.2272], ["Ga", 0.1667, 0.3333, 0.2272], ["Ga", 0.3333, 0.6667, 0.2272], ["Ga", 0.3333, 0.1667, 0.2272], ["Ga", 0.5, 0.5, 0.2272], ["Ga", 0.6667, 0.8333, 0.2272], ["Ga", 0.5, 0.0, 0.2272], ["Ga", 0.6667, 0.3333, 0.2272], ["Ga", 0.8333, 0.6667, 0.2272], ["Ga", 0.8333, 0.1667, 0.2272], ["N", 0.1667, 0.6667, 0.2412], ["N", 0.3333, 1.0, 0.2412], ["N", 0.1667, 0.1667, 0.2412], ["N", 0.3333, 0.5, 0.2412], ["N", 0.5, 0.8333, 0.2412], ["N", 0.5, 0.3333, 0.2412], ["N", 0.6667, 0.6667, 0.2412], ["N", 0.8333, 1.0, 0.2412], ["N", 0.6667, 0.1667, 0.2412], ["N", 0.8333, 0.5, 0.2412], ["N", 0.0, 0.8333, 0.2412], ["N", 1.0, 0.3333, 0.2412], ["H", 0.3333, 1.0, 0.2635], ["H", 0.1667, 0.1667, 0.2635], ["H", 0.3333, 0.5, 0.2635], ["H", 0.5, 0.8333, 0.2635], ["H", 0.6667, 0.6667, 0.2635], ["H", 0.6667, 0.1667, 0.2635], ["H", 0.8333, 0.5, 0.2635], ["H", 0.0, 0.8333, 0.2635], ["H", 1.0, 0.3333, 0.2635], ["O", 0.4837, 0.0007, 0.6531], ["O", 0.0717, 0.6073, 0.676], ["O", 0.3154, 0.4738, 0.8432], ["O", 0.9485, 0.9508, 0.9602], ["O", 0.7549, 0.3642, 0.8048], ["Ti", 0.1386, 0.4112, 0.8187], ["O", 0.1159, 0.8213, 0.8291], ["Ti", 0.518, 0.9816, 0.7768], ["O", 0.9852, 0.2169, 0.6899], ["O", 0.3156, 0.1562, 0.9616], ["O", 0.6555, 0.0811, 0.8065], ["O", 0.4953, 0.4048, 0.8074], ["Ti", 0.4745, 0.4525, 0.8453], ["Ti", 0.8031, 0.8325, 0.9395], ["O", 0.435, 0.5461, 0.7584], ["O", 0.2087, 0.3302, 0.6513], ["O", 0.3375, 0.0563, 0.9045], ["Ti", 0.8053, 0.2595, 0.7803], ["O", 0.1396, 0.5664, 0.8102], ["O", 0.7631, 0.104, 0.653], ["O", 0.0188, 0.4949, 0.9609], ["O", 0.5599, 0.8538, 0.7584], ["Ti", 0.7855, 0.4456, 0.7284], ["O", 0.8966, 0.6081, 0.7132], ["O", 0.6204, 0.1706, 0.7584], ["O", 0.3853, 0.8853, 0.8018], ["O", 0.1886, 0.1592, 0.7038], ["O", 0.6175, 0.0744, 0.9072], ["O", 0.0615, 0.3515, 0.8538], ["O", 0.6767, 0.5006, 0.8487], ["Ti", 0.8062, 0.4116, 0.881], ["Ti", 0.1796, 0.3391, 0.8797], ["Ti", 0.5229, 0.48, 0.7362], ["O", 0.4017, 0.4273, 0.7001], ["Ga", 0.4057, 0.684, 0.7458], ["O", 0.0746, 0.0614, 0.7624], ["O", 0.1674, 0.8679, 0.6529], ["Ga", 0.4783, 0.1751, 0.7374], ["O", 0.8723, 0.8142, 0.8644], ["O", 0.101, 0.8754, 0.7113], ["Ti", 0.703, 0.4886, 0.8021], ["O", 0.8248, 0.841, 0.7713], ["Ti", 0.2016, 0.3168, 0.6894], ["O", 0.091, 0.3491, 0.9093], ["Ti", 0.4569, 0.6135, 0.9326], ["O", 0.6526, 0.6539, 0.9144], ["Ti", 0.9242, 0.008, 0.8627], ["O", 0.1594, 0.4646, 0.7], ["O", 0.6354, 0.3104, 0.6537], ["Ti", 0.7592, 0.9147, 0.748], ["Ti", 0.987, 0.8386, 0.798], ["O", 0.2995, 0.84, 0.6982], ["Ti", 0.3353, 0.9878, 0.6724], ["O", 0.5492, 0.8782, 0.8604], ["Ti", 0.6343, 0.0694, 0.8462], ["O", 0.6856, 0.3694, 0.9612], ["O", 0.7925, 0.5543, 0.902], ["Ti", 0.0027, 0.7243, 0.6808], ["O", 0.0908, 0.1396, 0.875], ["O", 0.9552, 0.0001, 0.6536], ["O", 0.4869, 0.7694, 0.9096], ["O", 0.5326, 0.4924, 0.6533], ["Ga", 0.3002, 0.9633, 0.8241], ["O", 0.4315, 0.6899, 0.7055], ["O", 0.4424, 0.0496, 0.8512], ["O", 0.8839, 0.3968, 0.7541], ["Ti", 0.7302, 0.6526, 0.8756], ["Ti", 0.263, 0.6571, 0.6871], ["O", 0.3537, 0.5155, 0.8997], ["Ga", 0.976, 0.3885, 0.683], ["O", 0.8024, 0.0727, 0.8577], ["O", 0.1873, 0.2899, 0.7954], ["O", 0.6814, 0.4905, 0.7602], ["O", 0.2758, 0.089, 0.8049], ["O", 0.3369, 0.6514, 0.6532], ["Ti", 0.5062, 0.3274, 0.6738], ["O", 0.2611, 0.6905, 0.864], ["O", 0.6385, 0.6468, 0.713], ["Ti", 0.9951, 0.3424, 0.9431], ["O", 0.9248, 0.3741, 0.645], ["Ti", 0.2076, 0.8293, 0.7403], ["O", 0.0976, 0.2881, 0.9638], ["O", 0.8083, 0.6621, 0.9585], ["O", 0.9588, 0.2736, 0.8008], ["O", 0.855, 0.6658, 0.8061], ["Ti", 0.0015, 0.1264, 0.7889], ["Ga", 0.6453, 0.9311, 0.8972], ["Ti", 0.6778, 0.2095, 0.9347], ["O", 0.5173, 0.4996, 0.9569], ["O", 0.8371, 0.0894, 0.7644], ["O", 0.5993, 0.3758, 0.7113], ["O", 0.8462, 0.335, 0.913], ["Ga", 0.3321, 0.2544, 0.7889], ["O", 0.2078, 0.862, 0.96], ["Ga", 0.061, 0.0103, 0.724], ["O", 0.656, 0.8147, 0.9594], ["Ti", 0.3343, 0.0244, 0.9443], ["O", 0.5117, 0.065, 0.9602], ["O", 0.7959, 0.3158, 0.6998], ["Ti", 0.8586, 0.0394, 0.6791], ["Ti", 0.4116, 0.6825, 0.872], ["O", 0.2425, 0.6878, 0.7453], ["O", 0.3539, 0.1667, 0.6547], ["O", 0.6451, 0.7887, 0.657], ["Ti", 0.4719, 0.1823, 0.8816], ["O", 0.8743, 0.9467, 0.7142], ["O", 0.676, 0.2449, 0.8612], ["Ti", 0.6576, 0.1362, 0.682], ["O", 0.3521, 0.6279, 0.9599], ["O", 0.5646, 0.6413, 0.8595], ["Ga", 0.1074, 0.6547, 0.8409], ["O", 0.0825, 0.8147, 0.7688], ["O", 0.8111, 0.9391, 0.9054], ["Ti", 0.5421, 0.6399, 0.6811], ["O", 0.3686, 0.987, 0.7509], ["O", 0.6858, 0.0258, 0.7039], ["O", 0.4045, 0.2986, 0.8686], ["O", 0.8132, 0.196, 0.9598], ["O", 0.4054, 0.28, 0.7517], ["O", 0.4784, 0.1292, 0.6983], ["O", 0.8743, 0.6822, 0.654], ["Ti", 0.6785, 0.5046, 0.9373], ["O", 0.9687, 0.9999, 0.8191], ["O", 0.5953, 0.3042, 0.9111], ["O", 0.9497, 0.5289, 0.8603]]}, "definitions": "The barrier for holes is the channel's valence edge less the insulator's, and that for electrons is the insulator's conduction edge less the channel's. By our own rule, the glass's valence edge passes over one filled level for every 20 anions, which in oxides usually puts it 0.2 to 0.7 eV under the highest, and with nitrogen can put it further. Its conduction edge passes over up to as many empty levels that are spread over fewer than ten atoms.", "run_times": ["r²SCAN and HSE06 on the channel's crystal (4 atoms): 11 s on 16 vCPUs (Intel Xeon).", "melt, quench and vibrations of the glass with PET-MAD, 6 runs (116 atoms): 2,723 to 2,980 s each on 4 vCPUs (AMD EPYC).", "r²SCAN relaxation of the glass in the DFT code, 6 runs (116 atoms): 163 to 1,344 s each on 16 vCPUs (AMD EPYC).", "levels of the glass in the DFT code, once with HSE06 and twice with dielectric-dependent PBE0, 6 runs (116 atoms): 419 to 991 s each on 16 vCPUs (AMD EPYC, Intel Xeon).", "melt and quench of the insulator on the channel with PET-MAD, 10 runs (293 atoms): 1,425 to 4,630 s each on 16 vCPUs (AMD EPYC).", "r²SCAN relaxation of the stack in the DFT code, 10 runs (383 atoms): 348 to 1,400 s each on 16 vCPUs (AMD EPYC, Intel Xeon)."]}